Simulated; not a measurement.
{"material": "VIr3", "structure_type": "space group Pm-3m", "space_group": "Pm-3m (221)", "method": "Plane-wave PAW DFT, on a perfect, fully ordered crystal. r²SCAN, PBEsol and RPBE each relaxed it at 0 K within its space group, and searched its primitive cell for a lower electronic or magnetic state. Each keeps its own lattice. The main method is r²SCAN, whose lattice and moments any further method takes, with no such search. Spin–orbit coupling is left out unless it's named. Each film or square line is a flawless single crystal at 295 K, with the bulk's bands, and with walls that are assumed to scatter every electron diffusely. Grain boundaries, liners, surface states and confinement are left out, so the narrowest widths only show that model's limit. It's solved in the relaxation-time approximation, in which each state takes the transport time of the nearest patch of the Fermi surface in the bulk's full Boltzmann solution for scattering by phonons. A mean is over 192 evenly spread orientations, as for long grains in series.", "lab_check": "This model passed its lab check on elemental metals' films. With diffuse faces the main method differed from 16 measured rises in resistivity of thin single-crystal films, of 6 elemental metals and nearly all from one laboratory, by 39% on average (12 too low), where our limit for passing is 50%, and gave about half of the one magnet's. It differed from 12 less certain values by a factor of 1.5 on average. An earlier study of this model missed a stricter limit on more films. Lines are unchecked. No compound has a firm check.", "conventional_cell_by_method": {"r²SCAN": {"a_A": 3.81}, "PBEsol": {"a_A": 3.7941}, "RPBE": {"a_A": 3.8513}}, "primitive_cell_in_r²SCAN": {"vectors_A": [[3.81, 0.0, 0.0], [0.0, 3.81, 0.0], [0.0, 0.0, 3.81]], "fractional_sites": [["V", 0.0, 0.0, 0.0], ["Ir", 0.0, 0.5, 0.5], ["Ir", 0.5, 0.0, 0.5], ["Ir", 0.5, 0.5, 0.0]]}, "largest_difference_from_a_fuller_solution_on_the_Cartesian_axes_at_5_to_20_nm_percent": {"r²SCAN": 0.5, "PBEsol": 0.6, "RPBE": 0.6, "r²SCAN with spin–orbit coupling": 0.5}, "widths_nm": [2, 3, 4, 5, 7, 10, 15, 20, 30, 50], "mean_resistivity_uohm_cm": {"r²SCAN": {"bulk": 10.7, "film": [34.2, 27.3, 23.6, 21.2, 18.4, 16.2, 14.4, 13.5, 12.5, 11.8], "line": [62.8, 45.9, 37.3, 32.1, 26.1, 21.5, 17.9, 16.0, 14.2, 12.8]}, "PBEsol": {"bulk": 11.1, "film": [33.6, 26.9, 23.4, 21.1, 18.4, 16.2, 14.5, 13.6, 12.7, 12.0], "line": [60.8, 44.7, 36.5, 31.5, 25.7, 21.3, 17.8, 16.1, 14.3, 13.0]}, "RPBE": {"bulk": 12.6, "film": [36.5, 29.4, 25.6, 23.2, 20.3, 18.0, 16.2, 15.3, 14.3, 13.6], "line": [64.9, 47.9, 39.3, 34.0, 27.9, 23.3, 19.7, 17.8, 16.0, 14.6]}, "r²SCAN with spin–orbit coupling": {"bulk": 12.5, "film": [37.0, 29.7, 25.8, 23.3, 20.4, 18.1, 16.2, 15.2, 14.3, 13.5], "line": [66.4, 48.9, 39.9, 34.5, 28.2, 23.5, 19.7, 17.8, 16.0, 14.5]}}, "least_and_most_of_the_orientations_tried_in_r²SCAN_uohm_cm": {"film": {"5 nm": [20.1, 22.4], "10 nm": [15.7, 16.7], "20 nm": [13.3, 13.6]}, "line": {"5 nm": [29.5, 33.7], "10 nm": [20.6, 22.1], "20 nm": [15.7, 16.3]}}, "by_top_face_in_r²SCAN_uohm_cm": {"(001), with the current along [100]": {"film": {"5 nm": 22.4, "10 nm": 16.7, "20 nm": 13.6}, "line": {"5 nm": 33.7, "10 nm": 22.1, "20 nm": 16.3}}, "(001), with the current at right angles to [100]": {"film": {"5 nm": 22.4, "10 nm": 16.7, "20 nm": 13.6}, "line": {"5 nm": 33.7, "10 nm": 22.1, "20 nm": 16.3}}, "(110), with the current along [001]": {"film": {"5 nm": 20.6, "10 nm": 16.0, "20 nm": 13.4}, "line": {"5 nm": 33.4, "10 nm": 21.9, "20 nm": 16.2}}, "(110), with the current at right angles to [001]": {"film": {"5 nm": 20.1, "10 nm": 15.7, "20 nm": 13.3}, "line": {"5 nm": 33.4, "10 nm": 21.9, "20 nm": 16.1}}, "(111), with the current along [10-1]": {"film": {"5 nm": 21.8, "10 nm": 16.4, "20 nm": 13.5}, "line": {"5 nm": 33.5, "10 nm": 22.0, "20 nm": 16.2}}, "(111), with the current at right angles to [10-1]": {"film": {"5 nm": 21.8, "10 nm": 16.4, "20 nm": 13.5}, "line": {"5 nm": 31.5, "10 nm": 21.3, "20 nm": 16.0}}}, "mean_resistivity_of_a_10_nm_line": {"range_across_methods_as_percent_of_their_mean": 9.7, "over_copper's_in_the_same_functional": {"r²SCAN": 2.65, "PBEsol": 2.65, "RPBE": 2.68, "r²SCAN with spin–orbit coupling": 2.89}}, "mean_resistivity_of_a_5_nm_line": {"range_across_methods_as_percent_of_their_mean": 9.2, "over_copper's_in_the_same_functional": {"r²SCAN": 2.21, "PBEsol": 2.19, "RPBE": 2.2, "r²SCAN with spin–orbit coupling": 2.38}}, "run_times": ["r²SCAN relaxation of the crystal, with a search for lower electronic states, in the DFT code (4 atoms): 51 s on 32 vCPUs (Intel Xeon).", "PBEsol relaxation of the crystal, with a search for lower electronic states, in the DFT code (4 atoms): 20 s on 32 vCPUs (Intel Xeon).", "RPBE relaxation of the crystal, with a search for lower electronic states, in the DFT code (4 atoms): 32 s on 32 vCPUs (Intel Xeon).", "r²SCAN phonons and phonon-limited resistivity, in the DFT code (4 atoms): 661 s on 32 vCPUs (AMD EPYC 9755).", "PBEsol phonons and phonon-limited resistivity, in the DFT code (4 atoms): 359 s on 32 vCPUs (AMD EPYC 9755).", "RPBE phonons and phonon-limited resistivity, in the DFT code (4 atoms): 486 s on 32 vCPUs (AMD EPYC).", "r²SCAN with spin–orbit coupling phonons and phonon-limited resistivity, in the DFT code (4 atoms): 1,639 s on 32 vCPUs (AMD EPYC)."]}